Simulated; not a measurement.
{"formula": "C14H10Cl2N2", "space_group": "P2_1/c", "property": "refractive index and optical absorption", "method": {"name": "r²SCAN+rVV10 by independent particles, moved to HSE06's gap, without excitons, local fields, phonons or spin–orbit coupling", "program": "dft", "known_error": "In our tests on three crystals of molecules or rare-gas atoms the refractive index was 6 to 9% too high, partly because their relaxed cells are denser than the measured ones."}, "notes": ["Local fields, which are strong in a molecule or a molecular ion, would lower the index most along its bonds, and can halve the birefringence.", "The onsets rest on HSE06's gap, which is too narrow in such crystals, and leave out excitons, which lower a real edge and so take back much of that error, or reverse it. In our two tests, that gap lay 0.3 and 0.4 eV above the measured edge of absorption.", "Coordinates of k are in the reciprocal axes of the conventional cell.", "The remaining notes are on the crystal's structure and ground state.", "In a crystal of molecules, the gap in r²SCAN+rVV10 was typically 35 to 45% narrower than by G₀W₀ in our tests."], "values": {"refractive_index_at_long_wavelengths": 1.99, "electronic_permittivity": 3.96, "refractive_index_at_589_nm": 2.17, "refractive_index_at_589_nm_by_polarisation": {"along a": 1.67, "along c": 2.35, "along b": 2.4}, "birefringence_at_long_wavelengths": 0.525, "birefringence_at_589_nm": 0.725, "abbe_number": 5.7, "onset_of_direct_absorption_at_1_per_μm_eV": 3.21, "onset_above_band_gap_eV": 0.16, "onset_of_direct_absorption_at_10_per_μm_eV": 3.21, "direct_absorption_at_589_nm_per_μm": 0, "efficiency_of_an_ideal_solar_cell_0.5_μm_thick_by_direct_absorption_percent": 2.4}, "structure": {"cell": {"a": 3.797, "b": 6.941, "c": 22.546, "beta": 92.04}, "sites": [["C", "4e", 0.0201, 0.1208, 0.4357], ["C", "4e", 0.0082, 0.6742, 0.6537], ["C", "4e", 0.0799, 0.701, 0.5938], ["C", "4e", 0.1025, 0.5044, 0.6825], ["C", "4e", 0.2436, 0.5522, 0.5632], ["C", "4e", 0.2688, 0.1389, 0.1509], ["C", "4e", 0.3385, 0.1183, 0.0911], ["H", "4e", 0.0461, 0.4832, 0.7287], ["H", "4e", 0.1252, 0.2135, 0.3223], ["H", "4e", 0.1667, 0.014, 0.4109], ["H", "4e", 0.2914, 0.5736, 0.5166], ["H", "4e", 0.4667, 0.2324, 0.0671], ["N", "4e", 0.061, 0.588, 0.0102], ["Cl", "4e", 0.3979, 0.1509, 0.6876]], "relaxed_in": "r²SCAN+rVV10", "starting_structure": "a measured one from the Crystallography Open Database"}, "ground_state": {"method": "r²SCAN+rVV10", "program": "dft", "energy_above_hull_meV_per_atom": 350, "magnetic_order": "none"}, "notes_on_the_results": {"notes": ["Every transition is moved up by 0.67 eV, which makes the least direct gap 3.21 eV, as in HSE06. The band gap in HSE06 is 3.05 eV, and without phonons nothing is absorbed between the two.", "The transition across r²SCAN+rVV10's least direct gap, at a point near k = (0, 0.4, 0), is allowed: its Kane energy 2|p|²/m is 2.09 eV, as a mean over polarisations. Several states lie at each end, and the Kane energy is summed over those at one end.", "Some polarisation reaches 1 per μm at 3.21 eV, and at 3.30 eV all of them do, a spread of 0.08 eV. The first polarisation lies along b and the last at 20° from a, 90° apart.", "Up to 10 eV, the mean ε₂, smoothed by 0.1 eV, has peaks of 13 at 3.4 eV, 2.0 at 4.8 eV, 4.1 at 6.0 eV and 1.5 at 7.8 eV.", "Sunlight (AM1.5G) offers 1.6 mA/cm² above the band gap of 3.05 eV, of which a film 500 nm thick on a mirror, with no reflection at its front, absorbs 1.0 by direct transitions. With only the radiative loss of a perfect absorber with that gap, a film's efficiency would be 2.4%.", "The remaining notes are on the crystal's structure and ground state.", "Its volume ends 5% smaller than in the measured structure from which it began. The calculation leaves out thermal and zero-point expansion."]}, "run_times": {"this_property": ["HSE06 single point with band energies (56 atoms, 18 k-points, bands at 8 k-points): 33 s on 32 vCPUs (AMD EPYC).", "r²SCAN+rVV10 single point with independent-particle optics (56 atoms, 30 k-points, 230 bands, k·p interpolation between the k-points): 34 s on 16 vCPUs (AMD EPYC).", "r²SCAN+rVV10 single point with independent-particle optics (56 atoms, 30 k-points, 1 k-point for the optics, 80 empty bands): 24 s on 16 vCPUs (AMD EPYC).", "Together these used 33 vCPU-minutes."]}}